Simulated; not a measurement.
{"formula": "CdGa4P4S", "space_group": "R3m", "property": "large polarons", "method": {"name": "r²SCAN, by Fröhlich's model and Feynman's solution of it, from the band masses, the Born charges and the vibrations at Γ", "program": "dft", "known_error": "In our tests on six simple semiconductors and halides, the electrons' coupling lay within 20% of the value that follows from measurements in five (listed by Devreese, arXiv:cond-mat/0004497) and was half of it in CuCl (whose measured phonon we took from memory), and holes, edges of d or f bands and compounds of Pb, Bi or Po weren't tested."}, "notes": ["Masses are in electron masses, at the polar phonons' energy from each band edge, and α is the Fröhlich coupling. The model leaves out short-range forces, which can trap a carrier whatever its α.", "Here k is in the reciprocal vectors of the cell that is given.", "The remaining notes are on the crystal's structure and ground state.", "The gap in r²SCAN is typically 20 to 30% too narrow, by our tests."], "structure": {"cell": {"a": 3.885, "c": 48.454}, "sites": [["Cd", "3a", 0, 0, 0], ["Ga", "3a", 0, 0, 0.1969], ["Ga", "3a", 0, 0, 0.4007], ["Ga", "3a", 0, 0, 0.5947], ["Ga", "3a", 0, 0, 0.7988], ["P", "3a", 0, 0, 0.0516], ["P", "3a", 0, 0, 0.2459], ["P", "3a", 0, 0, 0.4497], ["P", "3a", 0, 0, 0.8478], ["S", "3a", 0, 0, 0.6421]], "relaxed_in": "r²SCAN", "starting_structure": "a calculated one, made by putting other elements into a structure from the Materials Project or the Crystallography Open Database and relaxing it with the learned potential PET-OMat"}, "values": {"electron_frohlich_coupling": null, "electron_polaron_binding_meV": null, "electron_polaron_mass_m_e": null, "hole_frohlich_coupling": 0.354, "hole_polaron_binding_meV": 15, "hole_polaron_mass_m_e": 0.64, "mean_longitudinal_polar_phonon_meV": 42}, "ground_state": {"method": "r²SCAN", "program": "dft", "energy_above_hull_meV_per_atom": 21, "magnetic_order": "none"}, "notes_on_the_results": {"notes": ["ε∞ is 8.62 and ε₀ is 11.1, and 1/ε∞ − 1/ε₀, as a mean over directions, is 0.0261. The longitudinal polar modes that screen most lie between 30 and 48 meV.", "Electrons, at Γ: the conductivity mass is 0.22, and α uses ⟨√m⟩² = 0.27, over 2 bands. Summed over the polar modes, α is 0.25, and with a mean phonon of 43 meV the length √(ħ/2mω) is 18.1 Å. The polaron is bound by 10.6 meV, and its mass is 0.23. With the band's anisotropy, the coupling adds to the polaron's mass, to first order, as α = 0.34 would in a round band. By direction and band, the masses run from about 0.13 to 9.8 or more, so one mass stands for them only roughly. The conductivity mass and the polaron's mass are unsure, since they depend on how the band is interpolated and averaged between the calculated directions. None of these numbers for the electrons counts as a value, since in r²SCAN another valley at a point near k = (0.42, 0, 1.06), or a flat stretch of the band, lies within 0.05 eV of their edge, and the model leaves that out.", "Holes, at Γ: the conductivity mass is 0.60, and α uses ⟨√m⟩² = 0.56, over 2 bands. Summed over the polar modes, α is 0.35, and with a mean phonon of 43 meV the length √(ħ/2mω) is 12.6 Å. The polaron is bound by 15.2 meV, and its mass is 0.64. With the band's anisotropy, the coupling adds to the polaron's mass, to first order, as α = 0.43 would in a round band. By direction and band, the masses run from about 0.11 to 5.8 or more, so one mass stands for them only roughly.", "Each band within 0.12 eV of an edge is calculated out to 0.4 Å⁻¹ from it, and interpolated smoothly between the calculated directions. The conductivity mass is from the carriers' mean squared speed in those bands, by Boltzmann's weights. Their kT is set to two fifths of the phonons' energy, so that a parabolic band's current would be carried at that energy.", "For the coupling and the range of masses, a band is taken as a parabola in each direction, which understates α and the polaron's mass where it flattens further out. Where it doesn't reach the phonons' energy, the parabola is fitted where it comes nearest to that, and is rough. In the coupling, a split-off band counts by its Boltzmann factor at 300 K, or is left out if it's over 0.04 eV away and flat in some direction. A polaron's mass is the conductivity mass times the factor that Feynman's whole solution gives for the ellipsoid that best fits its band."]}, "run_times": {"this_property": ["r²SCAN DFPT Γ-point phonons, permittivity and Born charges with their ground state (10 atoms, 100 k-points, 675-point k-mesh for the density and further k-points of its own for the field's response): 76 s on 16 vCPUs (Intel Xeon).", "r²SCAN single point with band energies, 2 runs (10 atoms, 49 k-points): 7 s (bands at 11 k-points) and 13 s (bands at 56 k-points) on 4 vCPUs (AMD EPYC).", "Together these used 22 vCPU-minutes."]}}